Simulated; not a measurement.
{"formula": "NaMgAuTe2", "space_group": "P2/c", "property": "Mössbauer parameters", "of": {"nucleus": "197Au"}, "method": {"name": "r²SCAN+rVV10", "program": "dft", "known_error": "Those of linear gold(I) were 11 to 38% too small, and those of square-planar gold(III) up to 1.9 mm/s off, most of all where the measured one is near zero."}, "notes": ["Spin–orbit coupling is left out, which can move the gradients at and beside Au and Te. In our tests it moved some heavy elements' by next to nothing, and Bi's in Bi₂Se₃ by over half.", "The line was fitted to shifts from −1.47 to +2.45 mm/s, so one outside that range may be further off.", "The remaining notes are on the crystal's structure and ground state.", "The gap in r²SCAN+rVV10 is typically 20 to 30% too narrow, by our tests.", "With spin–orbit coupling a gap in r²SCAN+rVV10 is usually too narrow, so it needn't be nearer the real one than the gap without."], "structure": {"cell": {"a": 7.381, "b": 5.204, "c": 7.633, "beta": 101.44}, "sites": [["Na", "2e", 0, 0.3556, 0.25], ["Mg", "2f", 0.5, 0.9721, 0.25], ["Au", "2b", 0.5, 0.5, 0], ["Te", "4g", 0.2295, 0.1759, 0.9633]], "relaxed_in": "r²SCAN+rVV10", "starting_structure": "a calculated one from the Alexandria database"}, "values": {"sites": {"Au": {"isomer_shift_mm_per_s": null, "quadrupole_splitting_mm_per_s": -5.14, "Vzz_1e21_V_per_m2": -48.3, "asymmetry": 0.13, "Vzz_axis": "towards a neighbouring Te"}}}, "ground_state": {"method": "r²SCAN+rVV10", "program": "dft", "energy_above_hull_meV_per_atom": 47, "magnetic_order": "none"}, "notes_on_the_results": {"notes": ["The parameters are for atoms at rest. Velocities are for the γ ray of 77.3 keV. The splitting has the sign of eQVzz, for the ground level's tabulated quadrupole moment Q of +547 mb (Stone, IAEA, INDC(NDS)-0833, 2021).", "At Au the isomer shift comes out as +2.84 mm/s.", "By Löwdin's projections in the DFT code, Au's d orbitals hold 9.78 electrons, and dxy + dx²−y² − (dxz + dyz)/2 − dz² is +0.15, with z along the axis of Vzz. These counts move charge from anions to cations, so they compare only between sites with like neighbours, and to about 0.03 electron. A positive imbalance makes Vzz more positive, but uneven p orbitals, which aren't counted, often outweigh it.", "The isomer shift is against a source in Pt, from the density at the nucleus by a straight line that is fitted to the measured shifts of 12 sites. It misses those by nearly a fifth of their range, so the shift isn't given as a value."]}, "run_times": {"this_property": ["r²SCAN+rVV10 single point with electric field gradients (10 atoms, 128 k-points): 46 s on 4 vCPUs (Intel Xeon).", "r²SCAN+rVV10 single point (10 atoms, 128 k-points): 48 s on 4 vCPUs (Intel Xeon).", "Together these used 6.3 vCPU-minutes."]}}